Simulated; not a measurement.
{"formula": "TaPd", "space_group": "P4/nmm", "property": "shifts of the vibrations at Γ with pressure", "method": {"name": "harmonic modes at Γ, from force constants by perturbation theory in r²SCAN, in cells with 2% less and more volume, with the shape and atoms relaxed", "program": "The DFT code, with our own scripts for the modes and their slopes", "known_error": "In our only test on a metal, Sb, the slope was nearly twice the measured one, while in 14 insulators without moments, half of 62 measured slopes, all under 10 cm⁻¹ per GPa, were met within 0.4."}, "notes": ["A Grüneisen parameter is −d ln ν/d ln V, and a slope is that times the frequency over the bulk modulus, both at zero pressure and 0 K.", "In our tests, two codes' Grüneisen parameters differed by up to 0.15 for lines above 170 cm⁻¹, and mostly by up to 0.4 for those from 90 to 150, and none under 90 was compared. For a line near 90 cm⁻¹ that pressure softens fast, they were −5.9 and −4.4.", "The k-points can move a metal's low modes far: in our tests a denser mesh raised one by half in one metal, and made a large imaginary one real in another.", "The values leave out spin–orbit coupling."], "caution": "Some of these results are doubtful; see the notes after them.", "structure": {"origin_choice": 2, "cell": {"a": 3.287, "c": 6.068}, "sites": [["Ta", "2c", 0.25, 0.25, 0.1446], ["Pd", "2c", 0.25, 0.25, 0.6307]], "relaxed_in": "r²SCAN", "starting_structure": "a calculated one from the Materials Project"}, "values": {"highest_mode_slope_cm-1_per_GPa": 1.4, "highest_mode_gruneisen_parameter": 1.51, "least_gruneisen_parameter_of_modes_from_50_cm-1": 1.51, "modes": [{"frequency_cm-1": 135, "symmetry": "Eg", "allowed_in": "Raman", "gruneisen_parameter": 1.9, "slope_cm-1_per_GPa": 1.1, "kinetic_energy_and_motion": "Ta 66%, Pd 34%"}, {"frequency_cm-1": 147, "symmetry": "Eu", "allowed_in": "infrared", "gruneisen_parameter": 1.8, "slope_cm-1_per_GPa": 1.2, "kinetic_energy_and_motion": "Pd 63%, Ta 37%"}, {"frequency_cm-1": 157, "symmetry": "A1g", "allowed_in": "Raman", "gruneisen_parameter": 2.4, "slope_cm-1_per_GPa": 1.7, "kinetic_energy_and_motion": "Ta 58%, Pd 42%"}, {"frequency_cm-1": 162, "symmetry": "A2u", "allowed_in": "infrared", "gruneisen_parameter": 2.0, "slope_cm-1_per_GPa": 1.4, "kinetic_energy_and_motion": "Pd 63%, Ta 37%"}, {"frequency_cm-1": 183, "symmetry": "Eg", "allowed_in": "Raman", "gruneisen_parameter": 2.44, "slope_cm-1_per_GPa": 2.0, "kinetic_energy_and_motion": "Pd 66%, Ta 34%"}, {"frequency_cm-1": 198, "symmetry": "A1g", "allowed_in": "Raman", "gruneisen_parameter": 1.51, "slope_cm-1_per_GPa": 1.4, "kinetic_energy_and_motion": "Pd 58%, Ta 42%"}], "bulk_modulus_GPa": 220, "percent_change_of_axes_for_1_percent_of_volume": {"a": 0.3, "c": 0.4}}, "ground_state": {"method": "r²SCAN", "program": "dft", "energy_above_hull_meV_per_atom": 0, "magnetic_order": "none"}, "notes_on_the_results": {"notes": ["If it's really a metal, free electrons largely hide the infrared lines.", "A separate calculation of its harmonic spectrum, by frozen waves, found no imaginary mode at its own wavevectors."]}, "run_times": {"this_property": ["r²SCAN relaxation in a fixed cell, 5 runs (4 atoms, 3,150 k-points): from 7 s (1 step) to 22 s (4 steps) on 16 vCPUs, summing to 63 s.", "r²SCAN DFPT Γ-point phonons with their ground state, 3 runs (4 atoms, 3,150 k-points): 90 s to 3.8 min each on 16 vCPUs, summing to 7.9 min.", "Together these used 2.4 vCPU-hours."]}}